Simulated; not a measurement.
{"formula": "TiO2", "space_group": "P4_2/mnm", "property": "point defect", "of": {"defect": "H on O's site"}, "method": {"name": "HSE06 supercell at one k-point, with the atoms relaxed from where r²SCAN left them after a search in PBEsol, and corrected for its size, with r²SCAN's changes of energy in a larger supercell of 192 atoms", "program": "VASP 6.6.1, with our DFT code for the band gap and the permittivities, and pydefect 0.10.1 for the correction", "known_error": "This sort of defect wasn't checked systematically, but donors' levels deeper than 0.1 eV were 0.3 eV from measured ones on average, and anion vacancies' 0.5 eV; those tests had no larger supercell and no relaxation in the hybrid. This method failed a later check on impurities of many sorts, though it would have passed without the cases in Ge. It missed 11 of 52 measured levels, and we allowed at most a fifth. With each missed one put at a band edge, it was off by 17% of the gap on average, and a guess of mid-gap by 24%. That leaves out 54 more, which it hadn't settled or hadn't been run for. Of the 33 in hosts other than Ge it missed 2, and was off by 9%, against that guess's 24%."}, "notes": ["Only the nearest neighbours are listed, so longer bonds may be left out.", "In such a compound of Ti, HSE06's gap may be too wide as well as too narrow, and the levels' depths err with it.", "The remaining notes are on the crystal's structure and ground state.", "A real form can lie above another if it is made at high pressure or temperature. DFT can also misrank two forms, as r²SCAN puts rutile above anatase, and hcp Co above bcc.", "The gap in r²SCAN is typically 20 to 30% too narrow, by our tests."], "caution": "Some of these results are doubtful; see the notes after them.", "values": {"host_band_gap_eV": 3.4, "stable_charges": [1, 0], "further_charges_may_be_stable": true, "transition_levels": [{"charges": "+1/0", "above_valence_band_eV": 3.06, "below_conduction_band_eV": 0.34}], "capture_of_a_carrier": {"charge_before": 0, "captures": "hole", "zero_phonon_line_eV": 3.06, "relaxation_energy_eV": 0.96, "mean_phonon_energy_meV": 85, "huang_rhys_factor": 11.3, "classical_barrier_to_nonradiative_capture_eV": 1.15, "emission_peak_if_radiative_eV": 2.1, "emission_width_at_300_K_eV": 0.7}}, "measured": ["Measured on TiO2 (phase not stated): defect level below the conduction band 20 meV (for H, shallow donor)."], "structure": {"cell": {"a": 4.597, "c": 2.954}, "sites": [["Ti", "2a", 0, 0, 0], ["O", "4f", 0.3046, 0.3046, 0]], "relaxed_in": "r²SCAN", "starting_structure": "a measured one from the Crystallography Open Database"}, "ground_state": {"method": "r²SCAN", "program": "our DFT code", "energy_above_hull_meV_per_atom": 14, "magnetic_order": "none"}, "notes_on_the_results": {"notes": ["Charges from +1 to −1 were calculated, in a supercell of 78 atoms whose images lie 9.7 Å apart. There, at one mean-value k-point, away from Γ, VASP relaxed ten defect structures with PBEsol, and then, with r²SCAN, the best at each charge that the defect held. A relaxation stops, often at its first step in the second functional, once it is predicted to gain under 4 meV more in the first or 8 meV in the second, and that gain is counted. One that runs out of steps may have up to 50 meV left. The size correction (after Kumagai and Oba) uses a static permittivity of over 200.", "VASP then relaxed the perfect cell and two of the defect's structures in HSE06, on the same lattice. The perfect cell's atoms moved by up to 0.01 Å, which gained 0.03 eV, and the defect's structures were given the same moves beforehand. The valence-band top is the perfect cell's highest level, moved by r²SCAN's step from its k-point to the true top. The gap of 3.40 eV is HSE06's by our DFT code on r²SCAN's structure, plus the 0.02 eV by which relaxing widened it at the cell's k-point.", "With r²SCAN, VASP also relaxed the states that are stable or nearly so in a larger supercell, of 192 atoms whose images lie 13.0 Å apart, and corrected them likewise. That changed their energies by −0.01 eV at +1 and 0.00 eV at 0. HSE06 wasn't run in that cell, and its energies at those charges are given the same changes.", "As the Fermi level rises through the gap, the defect's charge goes from +1 to 0. (+1/0) lies 3.06 eV above the valence-band top and 0.34 eV below the conduction-band bottom. No negative state was found to be stable in the gap (but no starting structure put a second electron into the first one's distortion).", "Counting from the valence-band top, the study from r²SCAN's energies, in HSE06's gap of 3.38 eV on r²SCAN's structure, has (+1/0) at 3.20 eV. That study's energy at a charge of 0 isn't plain r²SCAN's, whose self-interaction tends to spread a carrier. The trapped electron's energy is taken from its orbital, as calculated in the same structure without that carrier.", "At a charge of +1, it has 3 Ti at 2.08 to 2.15 Å and 1 O at 2.47 Å, where O had 3 Ti at 1.94 to 1.99 Å and 1 O at 2.52 Å. At a charge of 0, with one unpaired electron and 82% of the atoms' spin on one Ti, it has 3 Ti at 1.96 to 2.18 Å, where O had 3 Ti at 1.94 to 1.99 Å.", "The defect's own relaxation in HSE06 gained 0.01 eV at +1 and 0.11 eV at 0.", "At a charge of 0 the defect can capture a hole from the valence-band top, which frees 3.06 eV. The atoms then move, by 2.0 amu^½ Å in mass-weighted distance, and give 0.96 eV to phonons, so the emission peaks at 2.10 eV. Of that relaxation, 0.29 eV is the correction for the cell's size, mostly for the ions' polarisation beyond it. The motion and its forces are only those within the cell. By the forces that set off that motion, the phonons' mean energy is 85 meV, and so the Huang–Rhys factor is 11. That makes the band 0.67 eV wide at half its height in the cold, and 0.70 eV at 300 K. The two states' parabolas cross 1.2 eV up, which is the classical barrier to capture without light. Any error in HSE06's gap passes into these energies. Stiff modes rule the phonons' mean energy, so the Huang–Rhys factor is a lower bound. In our one test, HSE06 put the emission of C in GaN 0.6 eV too low.", "At a charge of −1 the extra electrons spread widely from each of the search's usual starting structures that settled in PBEsol, whose conduction band lies too low. So four distorted starting structures were relaxed again at a k-point where that band lies 0.09 eV higher. None gave a settled structure with those electrons localised in the gap. A DX centre isn't ruled out.", "The functionals r²SCAN, HSE06 and DD-RSH-CAM agree that this defect can turn positive (a donor level), and that it is stable at a charge of +1 and 0. A level counts here however deep it is, and needn't dope the crystal. Further charges may be stable in each. The one level that can be compared is (+1/0): r²SCAN, HSE06 and DD-RSH-CAM put it 95%, 90% and 77% of the way up their gaps, and differ by 18% of the gap. These results aren't independent: each hybrid starts from r²SCAN's structures and spins and tries no other charge, and r²SCAN takes HSE06's band edges.", "The remaining notes are on the crystal's structure and ground state.", "The crystal lies 14 meV per atom above another structure of this formula, a measured one (COD 7206075) in space group I4_1/amd."]}, "run_times": {"this_property": ["Our DFT code, r²SCAN single point (6 atoms, 144 k-points): 5 s on 4 vCPUs (AMD EPYC).", "Our DFT code, HSE06 single point with band energies (6 atoms, 200 k-points, bands at 3 k-points): 17 s on 16 vCPUs (AMD EPYC).", "Our DFT code, r²SCAN single point with band energies (6 atoms, 490 k-points, bands at 4 k-points): 9 s on 4 vCPUs (Intel Xeon).", "Our DFT code, r²SCAN DFPT Γ-point phonons, permittivity and Born charges with their ground state (6 atoms, 216 k-points, further k-points of its own for the field's response): 23 s on 4 vCPUs (AMD EPYC).", "Our DFT code, r²SCAN DFPT Γ-point phonons with their ground state (6 atoms, 882 k-points): 14 s on 16 vCPUs (AMD EPYC).", "pydefect, finite-size charge corrections, 17 runs: 1 to 5 s each on 4 vCPUs (AMD EPYC), summing to 44 s.", "Its runs, timed or not, include those on the perfect crystal, and the semilocal search for the defect's structures."]}}